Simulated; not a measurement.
{"formula": "Cd2Si2As3P", "space_group": "C2", "property": "surface energy and band edges", "of": {"face": "(1 1 0)", "terminations": ["As, with Si at 0.46 Å beneath it as cut", "Cd, with As at 0.57 Å beneath it as cut"]}, "method": {"name": "r²SCAN on a slab", "program": "dft"}, "notes": ["The cut breaks 8.3 Cd–As (2.64 to 2.66 Å) and 2.8 Si–As (2.36 Å) bonds per nm², for the two new faces together.", "The slab's two sides differ, so its energy and stress are their means, and any pair of numbers is in the order of the terminations.", "The slab is bare and stoichiometric. A learned potential (PET-OMat) chose its cut.", "The remaining notes are on the crystal's structure and ground state.", "The gap in r²SCAN is typically 20 to 30% too narrow, by our tests."], "caution": "Some of these results are doubtful; see the notes after them.", "values": {"mean_surface_energy_J_per_m2": null, "ionisation_energy_eV": null, "electron_affinity_eV": null}, "structure": {"cell": {"a": 12.241, "b": 5.881, "c": 5.841, "beta": 117.92}, "sites": [["Cd", "4c", 0.1211, 0, 0.8625], ["Si", "4c", 0.1229, 0.5128, 0.378], ["As", "2a", 0, 0.3002, 0], ["As", "4c", 0.2496, 0.7607, 0.2888], ["P", "2b", 0, 0.7113, 0.5]], "relaxed_in": "r²SCAN", "starting_structure": "a calculated one from the Open Quantum Materials Database", "slab": {"atoms": 32, "thickness_A": 20.7, "surface_cell": {"a": 5.84, "b": 6.79, "gamma": 115.0}}}, "ground_state": {"method": "r²SCAN", "program": "dft", "energy_above_hull_meV_per_atom": 3, "magnetic_order": "none"}, "notes_on_the_results": {"notes": ["As cut, the slab has an electric field inside, from a polar cut or from charge that passes between its sides, and it wasn't relaxed. Another termination of this face needn't have one. Such a field tilts a slab's levels, and makes its energy depend on its thickness. So its figures are unreliable, and none is given as a value."], "on_the_method": {"known_error": "None applies, since it gives no value."}}, "run_times": {"this_property": ["The learned potential PET-OMat, first guess at the structure, which DFT may not use (8 atoms): 14 s on 4 vCPUs (Intel Xeon).", "The learned potential PET-OMat, screening and relaxations of candidate slabs, 3 runs (at most 128 atoms): from 54 s (1 face) to 5.7 min (15 faces) on 16 vCPUs, summing to 7.8 min.", "r²SCAN relaxation in a fixed cell, 6 runs (cell with vacuum): from 61 s (48 atoms, 6 k-points, 6 steps) to 2.1 min (72 atoms, 8 k-points, 6 steps) on 16 vCPUs (AMD EPYC), summing to 9.7 min.", "r²SCAN single point, 19 runs: from 18 s (16 atoms, 105 k-points) to 4.7 min (64 atoms, 48 k-points, cell with vacuum) on 16 vCPUs (AMD EPYC), summing to 23 min.", "r²SCAN single point, 4 runs: from 12 s (8 atoms, 60 k-points) to 23 s (8 atoms, 170 k-points) on 4 vCPUs (AMD EPYC), summing to 65 s.", "r²SCAN single point with band energies, 3 runs (cell with vacuum): from 1.9 min (64 atoms, 6 k-points, bands at 17 k-points) to 3.1 min (72 atoms, 10 k-points, bands at 18 k-points) on 16 vCPUs (AMD EPYC), summing to 7.5 min.", "r²SCAN single point with band energies, 2 runs (8 atoms, bands at 1 k-point): 7 s (42 k-points) and 9 s (75 k-points) on 4 vCPUs (AMD EPYC).", "HSE06 single point with band energies (8 atoms, 75 k-points, bands at 5 k-points): 25 s on 16 vCPUs (AMD EPYC).", "HSE06 single point (48 atoms, 6 k-points, cell with vacuum): 40 min on 32 vCPUs (AMD EPYC).", "HSE06 single point, 2 runs (48 atoms, cell with vacuum): 38 min (4 k-points) and 43 min (6 k-points) on 16 vCPUs (AMD EPYC).", "Together these used 56 vCPU-hours.", "These runs were for 5 cuts of its faces together."]}}